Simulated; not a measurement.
{"formula": "Ca2TiIrO6", "space_group": "P2_1/c", "property": "magnetic moments under pressure", "method": {"name": "r²SCAN, from cells of slightly less and more volume with the shape and atoms relaxed, at 0 K", "program": "dft", "known_error": "In our tests of r²SCAN on three strongly magnetic metals, the net moment's fall with pressure was within 12% of the measured one in two of them, but three times too small in YFe₂, and in 29 crystals whose d ln m/d ln V was 1 or more, another meta-GGA found no magnetic order in half, and typically differed by a factor of two in the rest."}, "notes": ["The values leave out spin–orbit coupling.", "The remaining notes are on the crystal's structure and ground state.", "Without a U, r²SCAN can turn an insulating oxide or halide with moments into a metal.", "The magnetic orders were compared without spin–orbit coupling, which is strong on Ir, and can change which is lowest.", "r²SCAN can give a metal moments that are too large, or that the real one lacks, and can choose the wrong order."], "caution": "Some of these results are doubtful; see the notes after them.", "structure": {"cell": {"a": 5.37, "b": 5.498, "c": 9.342, "beta": 124.99}, "sites": [["Ca", "4e", 0.2616, 0.0495, 0.7503], ["Ti", "2a", 0, 0, 0], ["Ir", "2d", 0.5, 0, 0.5], ["O", "4e", 0.1644, 0.0215, 0.2472], ["O", "4e", 0.2456, 0.7104, 0.0442], ["O", "4e", 0.3359, 0.2038, 0.0424]], "relaxed_in": "r²SCAN", "starting_structure": "a calculated one from the Materials Project"}, "values": {"log_moment_slope_with_log_volume": null, "hydrostatic_bulk_modulus_GPa": null}, "ground_state": {"method": "r²SCAN", "program": "dft", "energy_above_hull_meV_per_atom": 23, "magnetic_order": "ferromagnetic"}, "notes_on_the_results": {"notes": ["Under pressure the cell's shape doesn't follow smoothly, so the numbers that follow may be far off, and don't count as results. With 2% less and more volume (steps of 0.02 in ln V), and the shape and atoms relaxed, in the same magnetic order, the pressure changes by +4.10 and −3.77 GPa, which is a bulk modulus of 197 GPa. Each 1% of volume changes a by 0.38%, b by 0.33% and c by 0.34%, and the angles too. The integral of the spin density's size, which is 0.11 μB per atom, changes by −0.41% when squeezed and by +0.38% when stretched, so d ln m/d ln V is 0.20. The net moment doesn't change.", "The remaining notes are on the crystal's structure and ground state.", "Spin–orbit coupling takes the ground state's largest spin moment from 0.44 to 0.19 μB."]}, "run_times": {"this_property": ["r²SCAN relaxation in a fixed cell, 9 runs (20 atoms, 392 k-points, spin-polarised): from 65 s (3 steps) to 3.7 min (13 steps) on 16 vCPUs (AMD EPYC), summing to 16 min."]}}